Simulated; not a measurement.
{"formula": "Sr3Ag4Sb4", "space_group": "Immm", "property": "plasma frequency and Fermi velocity", "method": {"name": "r²SCAN+rVV10", "program": "The DFT code and BoltzTraP2 26.3.1", "known_error": "In our tests on 28 metals, its plasma frequencies missed the measured ones by 13% in the median and were mostly too high, most of all in the magnets Fe and FeSn, at 1.7 and 2.6 times the measured."}, "notes": ["BoltzTraP2 interpolated the bands from 903 irreducible k-points. The sums over the Fermi surface are at 300 K, without spin–orbit coupling. The plasma frequency is Drude's, unscreened. All electrons are taken to have one mean free path λ, which isn't calculated. Correlations that make electrons heavier are left out."], "structure": {"cell": {"a": 4.844, "b": 7.464, "c": 15.777}, "sites": [["Sr", "2a", 0, 0, 0], ["Sr", "4j", 0.5, 0, 0.369], ["Ag", "8l", 0, 0.3086, 0.3303], ["Sb", "4h", 0, 0.1941, 0.5], ["Sb", "4i", 0, 0, 0.2171]], "relaxed_in": "r²SCAN+rVV10", "starting_structure": "a calculated one, made by putting other elements into a structure from the Materials Project or the Crystallography Open Database and relaxing it with the learned potential PET-OMat"}, "values": {"plasma_frequency_eV": 2.16, "rms_fermi_velocity_1e5_m_per_s": 5.5, "resistivity_times_mean_free_path_1e-16_ohm_m2": 61.7, "lowest_plasma_frequency_eV": 0.72, "highest_plasma_frequency_eV": 2.75, "resistivity_times_mean_free_path_along_best_axis_1e-16_ohm_m2": 40.5, "resistivity_times_mean_free_path_along_worst_axis_1e-16_ohm_m2": 360}, "ground_state": {"method": "r²SCAN+rVV10", "program": "dft", "energy_above_hull_meV_per_atom": 7, "magnetic_order": "none"}, "notes_on_the_results": {"notes": ["The plasma frequency is 2.75 eV along b, 2.43 along a and 0.72 along c, with a root mean square of 2.16. On their own k-mesh, these sums have 0.15 states per eV and atom at the Fermi level.", "The resistivity times λ is 40.5 × 10⁻¹⁶ Ω m² along b, 47.2 along a and 360 along c, with a harmonic mean of 61.7."]}, "run_times": {"this_property": ["r²SCAN+rVV10 single point with band energies, 7 runs (11 atoms, 160 k-points): from 15 s (bands at 65 k-points) to 63 s (bands at 903 k-points) on 16 vCPUs (AMD EPYC), summing to 4.0 min.", "BoltzTraP2, band interpolation and Boltzmann transport, 4 runs (11 atoms, 4 bands): from 3 s (65 irreducible k-points) to 6 s (903 irreducible k-points) on 4 vCPUs (AMD EPYC), summing to 16 s.", "Together these used 65 vCPU-minutes."]}}